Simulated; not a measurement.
{"formula": "BaSb", "space_group": "P-6m2", "property": "dielectric response", "method": {"name": "r²SCAN perturbation theory for the field, and r²SCAN+rVV10 finite displacements for the vibrations, at 0 K", "program": "dft", "known_error": "In our tests against measurements, in r²SCAN, electronic permittivities of main-group and closed-shell compounds were typically 4% too high (65 crystals), and static ones under 20 were 4% off (85, mostly measured at room temperature)."}, "notes": ["In our tests on crystals that have gaps under 1.5 eV and no Pb or Bi, the electronic permittivity was up to 40% off.", "The indices and the reflectance, at normal incidence, hold well below the gap and above the vibrations, and the polarisability is by Clausius and Mossotti's relation. A single permittivity is a mean over directions, and the single index and the reflectance follow from the mean electronic permittivity. The principal indices are listed lowest first, and the birefringence is their spread.", "Tensors have x along a and y in the plane of a and b, and a Born tensor is that of the atom at its site's listed position, with a row for each direction of the field. An element's sites are numbered in the structure's order.", "The listed frequencies are harmonic, at Γ and transverse, with each degenerate set given once. Stability away from Γ wasn't calculated.", "The static permittivity is for a cell that keeps its shape, so it leaves out any part from a piezoelectric strain.", "The values leave out spin–orbit coupling.", "The remaining notes are on the crystal's structure and ground state.", "With spin–orbit coupling a gap in r²SCAN+rVV10 is usually too narrow, so it needn't be nearer the real one than the gap without."], "caution": "Some of these results are doubtful; see the notes after them.", "values": {"static_permittivity": 14.5, "electronic_permittivity": 10.1, "ionic_permittivity": 4.35, "refractive_index": 3.18, "principal_refractive_indices": [2.554, 2.554, 4.166], "birefringence": 1.612, "reflectance_below_the_gap": 0.272, "electronic_polarisability_Å3_per_formula_unit": 15.4, "static_permittivity_tensor": [[9.83, 0, 0], [0, 9.83, 0], [0, 0, 23.8]], "electronic_permittivity_tensor": [[6.52, 0, 0], [0, 6.52, 0], [0, 0, 17.4]], "born_charges_e": [{"site": "Ba1", "mean": 1.83, "tensor": [[2.1, 0, 0], [0, 2.1, 0], [0, 0, 1.3]]}, {"site": "Ba2", "mean": 2.49, "tensor": [[2.24, 0, 0], [0, 2.24, 0], [0, 0, 2.98]]}, {"site": "Sb", "mean": -2.16, "tensor": [[-2.17, 0, 0], [0, -2.17, 0], [0, 0, -2.14]]}], "infrared_active_frequencies_cm-1": [82, 85, 97, 123], "permittivity_that_each_adds": [2.14, 0.67, 0.0, 1.53], "other_optical_frequencies_cm-1": [82, 117], "highest_polar_longitudinal_frequency_cm-1": 145}, "structure": {"cell": {"a": 5.434, "c": 6.685}, "sites": [["Ba", "1a", 0, 0, 0], ["Ba", "1d", "1/3", "2/3", 0.5], ["Sb", "2i", "2/3", "1/3", 0.2238]], "relaxed_in": "r²SCAN+rVV10", "starting_structure": "a calculated one from the Alexandria database"}, "ground_state": {"method": "r²SCAN+rVV10", "program": "dft", "energy_above_hull_meV_per_atom": 24, "magnetic_order": "none"}, "notes_on_the_results": {"notes": ["The least direct gap is only 1.10 eV in r²SCAN+rVV10, whose gaps are usually too narrow, so the electronic permittivity and the figures that grow with it may be too large. In our tests r²SCAN's ε∞ was 7% above measurement in GaAs, but 29% in Cu₂O, whose band edge has d states.", "Of the 4.35 that the ions add to the mean permittivity, 2.14 comes from the vibration at 82 cm⁻¹ (kinetic energy 51% Sb and 49% Ba), 1.53 from that at 123 cm⁻¹ (55% Ba and 45% Sb) and 0.67 from that at 85 cm⁻¹ (92% Ba). The polar vibrations' mean frequency, weighted by what each adds and taken over inverse squares, is 92 cm⁻¹.", "The lowest optical vibration's kinetic energy is 100% Sb, and the highest one's 55% Ba and 45% Sb.", "The remaining notes are on the crystal's structure and ground state.", "Another structure of this formula, one from OQMD in space group P-62m, lies 22 meV per atom below the crystal.", "In r²SCAN+rVV10, a gap as narrow as this crystal's is often half the real one, or less."]}, "run_times": {"this_property": ["r²SCAN+rVV10 finite-difference Γ-point phonons with their ground state (4 atoms, 180 k-points): 13 s on 16 vCPUs (AMD EPYC).", "r²SCAN DFPT permittivity and Born charges with their ground state (4 atoms, 180 k-points, 2,700-point k-mesh for the density and further k-points of its own for the field's response): 5.7 min on 4 vCPUs (AMD EPYC).", "Together these used 26 vCPU-minutes."]}}